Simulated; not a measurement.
{"formula": "Rh2ZrSi", "space_group": "Cmcm", "property": "optical response and colour of a metal", "method": {"name": "r²SCAN", "program": "dft", "known_error": "In our tests on 21 metals, its reflectance near 633 nm missed the measured one by 4 percentage points in the median, but by 19 to 28 in copper, TiN and AuAl₂, and in an earlier test by 38 in VN."}, "notes": ["The spectrum is that of independent particles, without local fields or spin–orbit coupling. The free electrons' damping isn't calculated, but taken as 0.1 eV. The transitions between bands are smeared by 0.1 eV, and their lifetimes, which would smooth peaks and dips, are left out.", "A reflectance is a flat surface's at normal incidence, and the colour is that of its mirror reflection in daylight. They and ε are means over polarisations. The film is free-standing and has that mean ε, and the sunlight is AM1.5G. The sphere is far smaller than the wavelength, and a value for a range is a mean over photon energy.", "The lowest plasmon is taken as the first energy at which ε₁ rises through zero with an ε₂ under 2, or under 5 if that zero is sharp. The strongest peak of energy loss can lie far higher. Over 8 eV ε₁ often grazes zero, so the plasmon can be many eV wide, and another zero could have counted. Its energy hasn't been tested against measurement."], "values": {"unscreened_plasma_energy_of_free_electrons_eV": 3.7, "least_unscreened_plasma_energy_over_polarisations_eV": 2.81, "polarisation_of_plasmon_and_onset": "along a", "lowest_plasmon_eV": 19.24, "interband_onset_eV": null, "reflectance_percent": {"450 nm": 51, "550 nm": 54, "633 nm": 55, "650 nm": 55}, "permittivity_at_633_nm": {"ε1": 6.0, "ε2": 25}, "interband_ε2": {"0.5 eV": 37, "0.75 eV": 34, "1 eV": 31, "1.25 eV": 31, "1.5 eV": 27, "2 eV": 25, "3 eV": 16, "5 eV": 9.1}, "colour_CIELAB": {"L*": 79, "a*": 0, "b*": 3, "C*": 3}, "sunlight_absorbed_by_an_opaque_piece_percent": 44, "daylight_through_a_10_nm_film_percent": 19, "width_of_hyperbolic_range_eV": 0.0, "absorption_of_a_small_sphere_in_water_um2_per_um3": {"400 to 700 nm": 13, "700 to 1350 nm": 4.2}, "mean_interband_ε2_from_800_to_2500_nm": 32}, "structure": {"cell": {"a": 3.603, "b": 9.824, "c": 6.933}, "sites": [["Rh", "8f", 0, 0.14, 0.0491], ["Zr", "4c", 0, 0.4439, 0.25], ["Si", "4c", 0, 0.7257, 0.25]], "relaxed_in": "r²SCAN", "starting_structure": "a calculated one from the Open Quantum Materials Database"}, "ground_state": {"method": "r²SCAN", "program": "dft", "energy_above_hull_meV_per_atom": 22, "magnetic_order": "none"}, "notes_on_the_results": {"notes": ["The DFT code found the electrons' ground state again for the spectrum, with its own PAW datasets, at the structure that an earlier build had relaxed. The spectrum's ε₁ includes, at each photon energy, the part from the empty bands above those that are summed, and from the atoms' cores where their datasets allow that.", "The free electrons' plasma energy is 3.70 eV (4.8 along a, 2.8 along b and 3.2 along c). The plasmon is given for light polarised along a, where the crystal conducts best. That polarisation's ε₁ first rises through zero at 0.95 eV, but with an ε₂ of 31 that is too damped to count as a plasmon. The lowest zero that is sharp, or has little loss, is the plasmon at 19.24 eV.", "For light polarised along a, the ε₂ of the transitions between bands is already over 1 at 0.3 eV, the lowest energy that is looked at, so no onset is given. A clear window, in which it stays under 1 just above the plasmon, is looked for only where the plasmon lies under 5 eV.", "At 633 nm, by axis, ε is −1.2 + 24i along a, 3.1 + 20i along b and 16 + 31i along c. Depending on the polarisation, it reflects 57% along a, 51% along b and 56% along c, a contrast of 6 points.", "The absorption of a small sphere of it in water has no strong, clear peak between 0.5 and 5 eV, but rises to 56 μm² per μm³ by 5 eV. The sphere's plasmon needs ε₁ near −3.5 and a small ε₂.", "From 5.42 eV to 6.39 eV, ε₁ is negative for one polarisation and positive for another, and that is the widest of several such stretches. But to count as hyperbolic it has to be larger in size than ε₂ in both, and no such range is 0.05 eV wide. Within that stretch it comes nearest at 5.56 eV, where ε is −1.2 + 7.3i along a, 0.88 + 6.8i along b and −2.1 + 8.0i along c.", "ε₁ only grazes zero at the plasmon of 19.24 eV, so a small change in ε₁ would remove that crossing. At energies just above the plasmon it stays under 0.02, and it turns negative again at 19.49 eV. Its widest positive stretch after that is from 19.97 eV to the spectrum's end, at 24.00 eV."]}, "run_times": {"this_property": ["r²SCAN single point with independent-particle optics (8 atoms, 540 k-points, 70 empty bands, k·p interpolation between 270 of the k-points): 38 s on 16 vCPUs (Intel Xeon)."]}}